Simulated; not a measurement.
{"formula": "SrCoSeO6", "space_group": "C2", "property": "relaxed structure and formation energy", "method": {"name": "r²SCAN+U (U = 2.3 eV on Co)", "program": "dft", "known_error": "On oxides and halides with a U in our tests, it missed measured formation enthalpies by 0.03 eV per atom and volumes by 1% on average. Its competing phases and elements may have used any of our builds. Put on one zero, their energies agreed within 0.13 meV per atom in nine of ten, but about one magnetic run in fifty ended in another state."}, "notes": ["A learned potential took the relaxation's first steps, and DFT finished it. No distortion of lower symmetry was looked for, except any that an order of spins or orbitals brings, so the crystal may be unstable against one.", "The hull is built from a list of measured and predicted phases of these elements, in the same method. Most of those were relaxed by a learned potential and then loosely by DFT, which in a few left the potential's cell as it was.", "The energies of the metals with a U, and of O₂, F₂ and Cl₂, each have a shift that is fitted to measured formation enthalpies.", "A label such as O1 counts that element's sites, in the structure's order.", "The crystal's structure is within 0.1 Å of space group P312.", "The formation energy is relative to fcc Sr (ferromagnetic in r²SCAN, unlike the real metal; the moments lower that metal by about 8 meV per Sr atom), Co's fitted energy, trigonal Se and O₂'s fitted energy.", "Our list of phases has no other structure of this formula, so none was compared.", "In our tests on oxides, the gap in r²SCAN with a U missed measured ones by 0.5 eV on average, and was about as often too wide as too narrow.", "r²SCAN+U can choose the wrong magnetic order, or give one to a crystal that really has none.", "With a U, an order of the d orbitals can distort a crystal far more than it really does."], "caution": "Some of these results are doubtful; see the notes after them.", "structure": {"cell": {"a": 4.886, "b": 8.361, "c": 5.428, "beta": 90.7}, "sites": [["Sr", "2a", 0, 0, 0], ["Co", "2b", 0, 0.3296, 0.5], ["Se", "2b", 0, 0.6683, 0.5], ["O", "4c", 0.1179, 0.5067, 0.689], ["O", "4c", 0.1824, 0.808, 0.6902], ["O", "4c", 0.1986, 0.1918, 0.6909]], "relaxed_in": "r²SCAN+U (U = 2.3 eV on Co)", "before_relaxation": {"source": "a calculated one from the Alexandria database", "space_group": "P312", "cell": {"a": 4.926, "c": 5.461}, "sites": [["Sr", "1a", 0, 0, 0], ["Co", "1d", "1/3", "2/3", 0.5], ["Se", "1f", "2/3", "1/3", 0.5], ["O", "6l", 0.3892, 0.0085, 0.3077]]}}, "values": {"formation_energy_eV_per_atom": -1.507, "energy_above_hull_meV_per_atom": 135, "band_gap_eV": 1.61, "gap_is_direct": true, "least_direct_gap_eV": 1.61, "density_g_per_cm3": 4.82, "volume_Å3_per_atom": 12.32, "magnetic_order": "ferromagnetic", "kind_of_order_is_decided_in_this_method": false, "net_moment_μB_per_formula_unit": 1.0, "dimensions_of_bonding": 3, "is_polar": false, "nearest_neighbours_Å": {"Se–O": 1.79, "Co–O": 1.82, "Sr–O": 2.5}, "neighbours": {"Sr": "6 O (4 at 2.50 and 2 at 2.52 Å) [SrO₆ octahedron, angles 79 to 101°; 6 more O at 3.40 to 3.48 Å]", "Co": "6 O (2 at 1.82, 2 at 1.88 and 2 at 1.89 Å) [CoO₆ octahedron, angles 77 to 102°]", "Se": "6 O (4 at 1.79 and 2 at 1.82 Å) [SeO₆ octahedron, angles 82 to 99°]", "O1": "1 Se at 1.79 Å, 1 Co at 1.89 Å (Se–O–Co 101°) and 1 Sr at 2.50 Å", "O2": "1 Se at 1.79 Å, 1 Co at 1.88 Å (Se–O–Co 99°) and 1 Sr at 2.50 Å", "O3": "1 Co at 1.82 Å, 1 Se at 1.82 Å (Co–O–Se 100°) and 1 Sr at 2.52 Å"}, "shortest_distances_of_other_pairs_Å": {"Sr–Co": 3.87}, "lowest_mixture_of_other_formulas": [{"formula": "SrSeO4", "space_group": "P2_1/c", "share_of_atoms": 0.667, "formation_energy_eV_per_atom": -1.955, "structure_is_from": "the Materials Project"}, {"formula": "Co3O4", "space_group": "Fd-3m", "share_of_atoms": 0.259, "formation_energy_eV_per_atom": -1.309, "structure_is_from": "the Materials Project"}, {"formula": "O2", "share_of_atoms": 0.074}], "energy_above_that_mixture_meV_per_atom": 135}, "notes_on_the_results": {"notes": ["Another state ties with parallel spins, which are shown by convention.", "The lowest orders that were compared lie within 1 meV per magnetic atom of each other, so in this method the crystal would order only below about 10 K, if at all, unless other pairs of spins couple more strongly.", "The crystal's relaxation began in space group P312 with 9 atoms in the primitive cell, and didn't keep that symmetry.", "Through its 6 O, Sr shares corners with 6 Co and 6 Se. Through its 6 O, Co shares edges with 3 Se, and corners with 6 Sr. Through its 6 O, Se shares edges with 3 Co, and corners with 6 Sr.", "The magnetic order is undecided, since the lowest states are too close to rank with confidence.", "The gap depends on the order: in r²SCAN+U and on the same k-points, another state, with opposed spins and no net moment, has a gap that is 0.10 eV wider.", "Occupations of the d shells' natural orbitals, out of 1 for each spin, with U = 2.3 eV on Co: Co, majority 1.00, 0.99 × 2, 0.53, 0.51 and minority 0.99 × 2, 0.47, 0.37, 0.25.", "The electrons with a U may settle in several states, and this is the lowest that a search found in this cell. The orbitals with a U have less symmetry than the starting structure, and the atoms were free to follow.", "The band gap is direct, at the zone-boundary point k = (0, 1, 0). Both edges of the gap belong to the minority spin. Here k is in the reciprocal axes of the conventional cell."]}, "run_times": {"relaxation_and_ground_state": ["The learned potential PET-OMat, first guess at the structure, which DFT may not use (9 atoms): 11 s on 4 vCPUs (AMD EPYC).", "r²SCAN+U single point, 29 runs: from 8 s (9 atoms, 96 k-points, light settings) to 66 s (9 atoms, 240 k-points, spin-polarised, light settings) on 4 vCPUs (AMD EPYC), summing to 11 min.", "r²SCAN+U single point, 11 runs (spin-polarised): from 10 s (18 atoms, 48 k-points, light settings) to 51 s (18 atoms, 168 k-points) on 16 vCPUs (AMD EPYC), summing to 4.2 min.", "r²SCAN+U search for the lowest filling of the orbitals, 4 runs (9 atoms, 3×3×3 k-mesh, spin-polarised, light settings): 15 s to 2.4 min each on 4 vCPUs (AMD EPYC), summing to 4.1 min.", "r²SCAN+U relaxation (9 atoms, 96 k-points, spin-polarised, 8 steps): 44 s on 4 vCPUs (AMD EPYC).", "r²SCAN+U relaxation, 8 runs (spin-polarised): from 14 s (9 atoms, 80 k-points, 8 steps) to 89 s (18 atoms, 150 k-points, 11 steps) on 16 vCPUs (AMD EPYC), summing to 4.6 min.", "r²SCAN+U single point with band energies, 2 runs (9 atoms, 384 k-points, spin-polarised): 15 s (bands at 5 k-points) and 17 s (bands at 147 k-points) on 16 vCPUs (AMD EPYC).", "Together these used 3.6 vCPU-hours."]}}